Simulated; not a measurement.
{"formula": "C4H6N4O4", "space_group": "P-1", "property": "relaxed structure and formation energy", "method": {"name": "r²SCAN+rVV10", "program": "dft", "known_error": "On molecular and organic crystals with hydrogen in our tests, none with a Hubbard U, it put 14 formation energies 0.1 eV per atom below their measured enthalpies, and made volumes 5% too small, on average. Its competing phases and elements may have used any of our builds. Put on one zero, their energies agreed within 0.13 meV per atom in nine of ten, but about one magnetic run in fifty ended in another state."}, "notes": ["The hull is built from a list of measured and predicted phases of these elements, in the same method. Most of those were relaxed by a learned potential and then loosely by DFT, which in a few left the potential's cell as it was.", "The formation energy leaves out zero-point energy, which matters with so much hydrogen, and in our tests those of compounds rich in N–H bonds lay 0.06 to 0.19 eV per atom below their measured enthalpies.", "The cohesive energy is relative to free atoms, and not to free molecules.", "An organic compound can lie far above the hull and still keep, since its bonds change only over high barriers.", "The groups are judged by their atoms' distances, and leave out bonds to metals.", "A label such as C1 counts that element's sites, in the structure's order.", "The formation energy is relative to graphite, H₂ molecules, O₂ molecules and N₂ molecules."], "caution": "Some of these results are doubtful; see the notes after them.", "values": {"formation_energy_eV_per_atom": -0.53, "energy_above_hull_meV_per_atom": 169, "cohesive_energy_eV_per_atom": 4.72, "band_gap_eV": 1.54, "gap_is_direct": false, "least_direct_gap_eV": 1.58, "density_g_per_cm3": 1.88, "volume_Å3_per_atom": 8.54, "magnetic_order": "none", "covalent_groups_of_non_metals_per_formula_unit": {"C4H2N3O4": 1, "NH4": 1}, "dimensions_of_bonding": 0, "is_polar": false, "nearest_neighbours_Å": {"H–N": 1.02, "C–O": 1.23, "O–N": 1.26, "C–N": 1.35}, "neighbours": {"C1 and C3": "1 O at 1.23 to 1.24 Å, 1 N at 1.38 Å and 1 C at 1.45 to 1.46 Å", "C2": "1 N at 1.35 Å and 2 C at 1.45 and 1.46 Å", "C4": "1 O at 1.24 Å and 2 N at 1.36 Å", "H1 and H3": "1 N at 1.03 Å, facing 1 O at 1.77 to 1.99 Å (N–H···O 165 to 167°)", "H2 and H5": "1 N at 1.02 Å, facing 1 O at 2.10 to 2.11 Å (N–H···O 132 to 152°)", "H4 and H6": "1 N at 1.04 to 1.05 Å, facing 1 O at 1.66 to 1.70 Å (N–H···O 171 to 176°)", "O1, O2 and O4": "1 C at 1.23 to 1.24 Å", "O3": "1 N at 1.26 Å", "N1": "1 O at 1.26 Å and 1 C at 1.35 Å (O–N–C 118°)", "N2 and N3": "1 H at 1.03 to 1.04 Å and 2 C at 1.36 to 1.38 Å (C–N–C 126°)", "N4": "4 H (2 at 1.02, 1 at 1.03 and 1 at 1.05 Å)"}, "lowest_mixture_of_other_formulas": [{"formula": "NH4HCO3", "space_group": "Pccn", "share_of_atoms": 0.556, "formation_energy_eV_per_atom": -0.965, "structure_is_from": "the Materials Project"}, {"formula": "C3H3O3N3", "space_group": "C2/c", "share_of_atoms": 0.222, "formation_energy_eV_per_atom": -0.711, "structure_is_from": "the Materials Project"}, {"formula": "N2", "space_group": "P4_2/mnm", "share_of_atoms": 0.111, "formation_energy_eV_per_atom": -0.047, "structure_is_from": "the Materials Project"}, {"formula": "C", "share_of_atoms": 0.111}], "energy_above_that_mixture_meV_per_atom": 169}, "measured": ["Measured at 120 K: a = 4.809 Å, b = 7.468 Å, c = 9.575 Å, α = 101.73°, β = 93.64° and γ = 105.87° (Nichol and Clegg, Acta Crystallographica C, 2007; COD 2016219). The relaxed volume is 4.3% smaller. In the measured cell, the relaxed fractional coordinates put every atom but H within 0.20 Å of its measured place, and every H within 0.46 Å. A measured place of H is often rough, above all where it was found with X-rays, which hardly see H and put it too near the atom that it is bonded to.", "Measured: volume 8.92 Å³/atom (120 K, diffraction)."], "structure": {"cell": {"a": 4.726, "b": 7.287, "c": 9.61, "alpha": 102.34, "beta": 93.91, "gamma": 106.35}, "sites": [["C", "2i", -0.0021, 0.3806, 0.1766], ["C", "2i", 0.0097, 0.7427, 0.7228], ["C", "2i", 0.1438, 0.108, 0.2549], ["C", "2i", 0.3033, 0.2091, 0.0391], ["H", "2i", 0.1551, 0.42, 0.9827], ["H", "2i", 0.237, 0.126, 0.5834], ["H", "2i", 0.3576, 0.3433, 0.6992], ["H", "2i", 0.396, 0.9877, 0.114], ["H", "2i", 0.4254, 0.8087, 0.3248], ["H", "2i", 0.5159, 0.3068, 0.5456], ["O", "2i", 0.1284, 0.4911, 0.819], ["O", "2i", 0.1521, 0.9939, 0.3318], ["O", "2i", 0.3089, 0.6184, 0.5862], ["O", "2i", 0.4368, 0.1895, 0.9334], ["N", "2i", 0.164, 0.7407, 0.6101], ["N", "2i", 0.1592, 0.3476, 0.0641], ["N", "2i", 0.2887, 0.0945, 0.1345], ["N", "2i", 0.4231, 0.2429, 0.6271]], "relaxed_in": "r²SCAN+rVV10", "before_relaxation": {"source": "a measured one from the Crystallography Open Database", "space_group": "P-1", "cell": {"a": 4.809, "b": 7.468, "c": 9.575, "alpha": 101.73, "beta": 93.64, "gamma": 105.87}, "sites": [["C", "2i", 0.0026, 0.3746, 0.1749], ["C", "2i", 0.0038, 0.7443, 0.7238], ["C", "2i", 0.1478, 0.1099, 0.2552], ["C", "2i", 0.3026, 0.2064, 0.0363], ["H", "2i", 0.157, 0.404, 0.989], ["H", "2i", 0.229, 0.15, 0.58], ["H", "2i", 0.326, 0.347, 0.68], ["H", "2i", 0.383, 0.996, 0.116], ["H", "2i", 0.497, 0.783, 0.308], ["H", "2i", 0.5, 0.296, 0.557], ["O", "2i", 0.1194, 0.4987, 0.8204], ["O", "2i", 0.1589, 0.9998, 0.3335], ["O", "2i", 0.2982, 0.6227, 0.5854], ["O", "2i", 0.4327, 0.1859, 0.9306], ["N", "2i", 0.1542, 0.742, 0.6093], ["N", "2i", 0.16, 0.3417, 0.0606], ["N", "2i", 0.2901, 0.0956, 0.1332], ["N", "2i", 0.3913, 0.2542, 0.6278]]}}, "notes_on_the_results": {"notes": ["DFT reaches this structure both by itself and after a learned potential has taken the relaxation's first steps. No distortion of lower symmetry was looked for, except any that an order of spins or orbitals brings, so the crystal may be unstable against one.", "The strongest bonds, judged by their lengths, form separate C₄H₂O₄N₃ and NH₄ groups, and the shortest contact between those is H–O at 1.66 Å. Between atoms other than H it is O–N at 2.71 Å.", "Another structure of this formula, in space group R-3, made of separate C₂HO₄ and C₂H₅N₄ groups, lies 32 meV per atom below the crystal. That structure has a formation energy of −0.562 eV per atom and 8.8 Å³ per atom, and is listed with 108 atoms in its primitive cell. On its own mesh of k-points, that structure's gap is 3.3 eV in r²SCAN+rVV10.", "The relaxed crystal is itself among the listed phases, and the Materials Project or the COD lists a sample in its space group.", "No moments survive from a start with parallel spins.", "The band gap is indirect, from the zone-boundary point k = (0, 0.5, 0) to the zone-boundary point k = (0.5, −0.5, 0). The least direct gap lies at the zone-boundary point k = (0.5, −0.5, 0). Here k is in the reciprocal axes of the conventional cell.", "In our tests on crystals of molecules, so narrow a gap in r²SCAN+rVV10 was typically 25 to 40% narrower than HSE06's, which may itself be too narrow."]}, "run_times": {"relaxation_and_ground_state": ["The learned potential PET-MAD, first guess at the structure, which DFT may not use (36 atoms): 25 s on 4 vCPUs (AMD EPYC).", "r²SCAN+rVV10 single point, 2 runs (36 atoms, spin-polarised): 8 s (30 k-points) and 10 s (36 k-points) on 16 vCPUs (AMD EPYC).", "r²SCAN+rVV10 relaxation, 5 runs (36 atoms): from 9 s (36 k-points, 2 steps) to 24 s (30 k-points, 14 steps) on 16 vCPUs (AMD EPYC), summing to 74 s.", "r²SCAN+rVV10 single point with band energies, 3 runs (36 atoms, 36 k-points): from 8 s (bands at 59 k-points) to 10 s (bands at 134 k-points) on 16 vCPUs (AMD EPYC), summing to 27 s.", "Together these used 33 vCPU-minutes."]}}